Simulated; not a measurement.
{"formula": "Mg3Pd2AuIn3", "space_group": "P-62m", "property": "orbital make-up of the electronic states", "method": {"name": "r²SCAN, with Löwdin's projections of the states", "program": "our DFT code", "known_error": "In our tests on 61 crystals, our DFT code and VASP agreed within 0.05 eV on a centre and 1 point on a share nine times in ten, but another choice of orbitals often changes a share by 10 to 60% of itself, and typically moves a centre by 0.1 eV, or by 0.3 for an early metal's d and 0.7 for a metal's p."}, "notes": ["Our DFT code projects the states on free atoms' orbitals, made orthogonal by Löwdin's method, and our own script averages over energy, so counts and shares are approximate.", "A shell's centre is the mean energy of the middle 80% of its filled states, over all its element's atoms, and its marks are the means around their 10% and 90% points. Its count includes its share of the bonds, so a formally empty shell has one too.", "Energies are from the Fermi level, and states are counted down to −12 eV, or −17 for In 5s and In 5p. A shell may have gaps between its marks, so its centre is a mean and needn't be a level. Weight in a distant band can pull a mark far out, and the centre too.", "Densities of states are of both spins, and are converged to about 5%, except beside narrow peaks and in dips. Those at the Fermi level are averaged over about 0.1 eV, so beside a steep edge they take in its tail.", "The rest of the states lies in shells that aren't named, such as most elements' outer s, or in no orbital, as between the atoms. Most metals' empty p shells aren't projected on, so their neighbours' counts and shares take in part of that weight.", "These states are calculated without spin–orbit coupling, which would split Au 5d and In 5p."], "structure": {"cell": {"a": 7.682, "c": 3.287}, "sites": [["Mg", "3f", 0.2819, 0, 0], ["Pd", "2c", "1/3", "2/3", 0], ["Au", "1b", 0, 0, 0.5], ["In", "3g", 0.6177, 0, 0.5]], "relaxed_in": "r²SCAN", "starting_structure": "a calculated one from the Alexandria database"}, "values": {"filled_shells": {"Pd 4d": {"electrons_per_atom": 9.5, "centre_eV": -3.26, "lower_mark_eV": -4.4, "upper_mark_eV": -2.1}, "Au 5d": {"electrons_per_atom": 9.7, "centre_eV": -5.45, "lower_mark_eV": -6.2, "upper_mark_eV": -4.4}, "In 5s": {"electrons_per_atom": 1.3, "centre_eV": -5.92, "lower_mark_eV": -8.4, "upper_mark_eV": -1.5}, "In 5p": {"electrons_per_atom": 2.7, "centre_eV": -3.14, "lower_mark_eV": -6.7, "upper_mark_eV": -0.6}}, "states_at_the_fermi_level_per_eV_per_atom": 0.23, "mean_states_per_eV_per_atom_in_ranges_from_the_fermi_level": {"−1.5 to 0 eV": 0.37, "−0.3 to 0 eV": 0.27, "0 to 0.3 eV": 0.19, "0 to 1.5 eV": 0.27}, "shares_at_the_fermi_level_percent": {"In 5p": 54, "Pd 4d": 11, "In 5s": 8, "Au 5d": 2, "the rest": 25}, "states_at_the_fermi_level_per_eV_per_atom_of_its_element": {"Pd 4d": 0.12, "Au 5d": 0.038, "In 5s": 0.054, "In 5p": 0.37}}, "ground_state": {"method": "r²SCAN", "program": "our DFT code", "energy_above_hull_meV_per_atom": 26, "magnetic_order": "none"}, "notes_on_the_results": {"notes": ["Within 1.5 eV of the Fermi level the density of states, per eV and atom and averaged over about 0.1 eV, is highest (0.51) at −1.25 eV. Within 1.5 eV of the Fermi level it is lowest (0.19) at +0.15 eV."]}, "run_times": {"this_property": ["Our DFT code, r²SCAN single point with density of states (9 atoms, 396 k-points, 2,000-point k-mesh for the density of states): 26 s on 16 vCPUs (AMD EPYC)."]}}